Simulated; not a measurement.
{"formula": "Gd5Ru19P12", "space_group": "P-62m", "property": "electric field gradients and quadrupole couplings", "method": {"name": "r²SCAN", "program": "dft", "known_error": "In our tests on 74 crystals, none a known magnet or with a U, 83 quadrupole couplings lay typically 10% from the measured ones, but small ones can be far off, and in four salts with nearly degenerate d orbitals Fe's Mössbauer splittings were mostly 1.6 to 3 times too large."}, "notes": ["The gradients are for atoms at rest. Vzz is the tensor's principal value of largest size. A coupling is the size of eQVzz/h, for the isotope's tabulated quadrupole moment Q (Stone, IAEA, INDC(NDS)-0833, 2021). A site's number counts its element's sites in the structure's order.", "Spin–orbit coupling is left out, which can move the gradients at and beside Gd. In our tests it moved some heavy elements' by next to nothing, and Bi's in Bi₂Se₃ by over half.", "The gradient at Gd1 and Gd2 is less sure than the known error says: in our tests on three metals, Gd's was 0.4 to 1.6 times the measured one.", "The gradients are those of the magnetic state, whose order, uneven filling of the orbitals or slight distortion can give a site a gradient or an asymmetry that the structure's symmetry forbids. Where it makes a site's atoms differ, the largest is given. An NQR line leaves out the hyperfine field of that order, which would split it.", "The remaining notes are on the crystal's structure and ground state.", "r²SCAN can choose the wrong magnetic order in a metal."], "caution": "Some of these results are doubtful; see the notes after them.", "values": {"sites": {"Gd1": {"Vzz_1e21_V_per_m2": 0.75, "asymmetry": 0.0, "Vzz_axis": "along c", "isotope": "155Gd", "quadrupole_coupling_size_MHz": 23.1, "highest_NQR_line_MHz": 11.5}, "Gd2": {"Vzz_1e21_V_per_m2": -4.79, "asymmetry": 0.65, "Vzz_axis": "at right angles to c (towards a neighbouring Ru)", "isotope": "155Gd", "quadrupole_coupling_size_MHz": 147, "highest_NQR_line_MHz": 78.6}, "Ru1": {"Vzz_1e21_V_per_m2": 15.9, "asymmetry": 0.0, "isotope": "101Ru", "quadrupole_coupling_size_MHz": 177, "highest_NQR_line_MHz": 53.2}, "Ru2": {"Vzz_1e21_V_per_m2": -9.01, "asymmetry": 0.68, "isotope": "101Ru", "quadrupole_coupling_size_MHz": 100, "highest_NQR_line_MHz": 28.0}, "Ru3": {"Vzz_1e21_V_per_m2": 4.2, "asymmetry": 0.38, "isotope": "101Ru", "quadrupole_coupling_size_MHz": 46.7, "highest_NQR_line_MHz": 13.6}, "Ru4": {"Vzz_1e21_V_per_m2": 5.24, "asymmetry": 0.01, "isotope": "101Ru", "quadrupole_coupling_size_MHz": 58.3, "highest_NQR_line_MHz": 17.5}, "Ru5": {"Vzz_1e21_V_per_m2": 3.26, "asymmetry": 0.57, "isotope": "101Ru", "quadrupole_coupling_size_MHz": 36.2, "highest_NQR_line_MHz": 10.3}, "P1": {"Vzz_1e21_V_per_m2": 3.3, "asymmetry": 0.56}, "P2": {"Vzz_1e21_V_per_m2": -1.93, "asymmetry": 0.58}, "P3": {"Vzz_1e21_V_per_m2": 2.71, "asymmetry": 0.85}}}, "structure": {"cell": {"a": 12.477, "c": 3.973}, "sites": [["Gd", "2c", "1/3", "2/3", 0], ["Gd", "3g", 0.1835, 0, 0.5], ["Ru", "1a", 0, 0, 0], ["Ru", "3f", 0.5548, 0, 0], ["Ru", "3g", 0.7163, 0, 0.5], ["Ru", "6j", 0.185, 0.8072, 0], ["Ru", "6k", 0.1251, 0.4922, 0.5], ["P", "3f", 0.3739, 0, 0], ["P", "3f", 0.8141, 0, 0], ["P", "6k", 0.1716, 0.6949, 0.5]], "relaxed_in": "r²SCAN", "starting_structure": "a calculated one from the Materials Project"}, "ground_state": {"method": "r²SCAN", "program": "dft", "energy_above_hull_meV_per_atom": 0, "magnetic_order": "ferrimagnetic", "kind_of_order_is_decided_in_this_method": false}, "notes_on_the_results": {"notes": ["At Ru1, Ru2, Ru3, Ru4, Ru5, P1, P2 and P3, a coarser mesh of k-points may change the gradient by up to a quarter, or by 0.04 × 10²¹ V/m² where it is small.", "Where the asymmetry is near 1, Vzz's sign and axis say little.", "The remaining notes are on the crystal's structure and ground state.", "The magnetic order is undecided, since the lowest states are too close to rank with confidence."]}, "run_times": {"this_property": ["r²SCAN single point with electric field gradients, with its SCF unconverged (36 atoms, 325 k-points, spin-polarised): 51 min on 16 vCPUs (Intel Xeon).", "r²SCAN single point with electric field gradients, 2 runs (36 atoms, spin-polarised): 18 min (325 k-points) and 18 min (176 k-points) on 16 vCPUs (Intel Xeon).", "r²SCAN single point with electric field gradients (36 atoms, 176 k-points, spin-polarised): 13 min on 32 vCPUs (Intel Xeon).", "Together these used 30 vCPU-hours."]}}